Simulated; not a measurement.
{"formula": "MnGa2S4", "space_group": "P-42m", "property": "electric field gradients and quadrupole couplings", "method": {"name": "r²SCAN", "program": "dft", "known_error": "In our tests on 74 crystals, none a known magnet or with a U, 83 quadrupole couplings lay typically 10% from the measured ones, but small ones can be far off, and in four salts with nearly degenerate d orbitals Fe's Mössbauer splittings were mostly 1.6 to 3 times too large."}, "notes": ["The gradients are for atoms at rest. Vzz is the tensor's principal value of largest size. A coupling is the size of eQVzz/h, for the isotope's tabulated quadrupole moment Q (Stone, IAEA, INDC(NDS)-0833, 2021).", "The gradients are those of the magnetic state, whose order, uneven filling of the orbitals or slight distortion can give a site a gradient or an asymmetry that the structure's symmetry forbids. Where it makes a site's atoms differ, the largest is given. An NQR line leaves out the hyperfine field of that order, which would split it.", "The remaining notes are on the crystal's structure and ground state.", "r²SCAN can choose the wrong magnetic order, or give one to a crystal that really has none."], "caution": "Some of these results are doubtful; see the notes after them.", "structure": {"cell": {"a": 5.189, "c": 5.627}, "sites": [["Mn", "1a", 0, 0, 0], ["Ga", "2f", 0.5, 0, 0.5], ["S", "4n", 0.2627, 0.2627, 0.2559]], "relaxed_in": "r²SCAN", "starting_structure": "a calculated one from the Alexandria database"}, "values": {"sites": {"Mn": {"Vzz_1e21_V_per_m2": -2.89, "asymmetry": 0.0, "isotope": "55Mn", "quadrupole_coupling_size_MHz": 23.0, "highest_NQR_line_MHz": 6.91}, "Ga": {"Vzz_1e21_V_per_m2": -0.52, "asymmetry": 0.86, "Vzz_axis": "at right angles to c", "isotope": "69Ga", "quadrupole_coupling_size_MHz": 2.15, "highest_NQR_line_MHz": 1.2}, "S": {"Vzz_1e21_V_per_m2": -10.8, "asymmetry": 0.61, "isotope": "33S", "quadrupole_coupling_size_MHz": 18.2, "highest_NQR_line_MHz": 9.65}}}, "ground_state": {"method": "r²SCAN", "program": "dft", "energy_above_hull_meV_per_atom": 10, "magnetic_order": "antiferromagnetic"}, "notes_on_the_results": {"notes": ["By Löwdin's projections, Ga's p orbital along the axis of Vzz holds 0.55 electrons, and the two across it 0.56 each on average. These counts move charge from anions to cations, so they compare only between sites with like neighbours, and to about 0.03 electron. In our tests an imbalance of under 0.2 electron followed the gradient poorly.", "Where the asymmetry is near 1, Vzz's sign and axis say little.", "The remaining notes are on the crystal's structure and ground state.", "The crystal lies 10 meV per atom above another structure of this formula, one from the Materials Project in space group I-4.", "Without a U, the gap in r²SCAN of a compound with moments on an open d shell can be several times too narrow."]}, "run_times": {"this_property": ["r²SCAN single point with electric field gradients (14 atoms, 128 k-points, spin-polarised): 25 s on 4 vCPUs (AMD EPYC).", "r²SCAN single point (14 atoms, 128 k-points, spin-polarised): 31 s on 4 vCPUs (AMD EPYC).", "Together these used 3.7 vCPU-minutes."]}}